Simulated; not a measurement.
{"formula": "Sr5MgGa2", "space_group": "I4/mcm", "property": "plasma frequency and Fermi velocity", "method": {"name": "r²SCAN", "program": "The DFT code and BoltzTraP2 26.3.1", "known_error": "In our tests on 28 metals, its plasma frequencies missed the measured ones by 13% in the median and were mostly too high, most of all in the magnets Fe and FeSn, at 1.7 and 2.6 times the measured."}, "notes": ["BoltzTraP2 interpolated the bands from 278 irreducible k-points. The sums over the Fermi surface are at 300 K, without spin–orbit coupling. The plasma frequency is Drude's, unscreened. All electrons are taken to have one mean free path λ, which isn't calculated. Correlations that make electrons heavier are left out.", "These are the figures of the magnetic order that is given, and can change much with that order."], "caution": "The crystal's structure or ground state is in some doubt; see the notes after the results.", "structure": {"cell": {"a": 8.526, "c": 16.963}, "sites": [["Sr", "4c", 0, 0, 0], ["Sr", "16l", 0.1734, 0.6734, 0.1368], ["Mg", "4a", 0, 0, 0.25], ["Ga", "8h", 0.3955, 0.8955, 0]], "relaxed_in": "r²SCAN", "starting_structure": "a calculated one from the Alexandria database"}, "values": {"plasma_frequency_eV": 2.16, "rms_fermi_velocity_1e5_m_per_s": 2.84, "resistivity_times_mean_free_path_1e-16_ohm_m2": 32.2, "lowest_plasma_frequency_eV": 1.81, "highest_plasma_frequency_eV": 2.32, "resistivity_times_mean_free_path_along_best_axis_1e-16_ohm_m2": 28.7, "resistivity_times_mean_free_path_along_worst_axis_1e-16_ohm_m2": 42.9, "spin_polarisation_of_current_percent": 9}, "ground_state": {"method": "r²SCAN", "program": "dft", "energy_above_hull_meV_per_atom": 18, "magnetic_order": "ferromagnetic", "kind_of_order_is_decided_in_this_method": false}, "notes_on_the_results": {"notes": ["The plasma frequency is 2.32 eV in the ab plane and 1.81 along c, with a root mean square of 2.16.", "The resistivity times λ is 28.7 × 10⁻¹⁶ Ω m² in the ab plane and 42.9 along c, with a harmonic mean of 32.2.", "The mean plasma frequency is 1.60 eV for the majority spin and 1.46 eV for the minority spin, which add in squares. In these sums the two spins have 0.44 and 0.42 states per eV and atom, with root-mean-square velocities of 2.93 and 2.75 × 10⁵ m/s. With one relaxation time, the current's spin polarisation is 9%, in favour of the majority spin.", "The remaining notes are on the crystal's structure and ground state.", "The magnetic order is undecided, since a rougher run with opposed spins, which are slight within the atomic spheres, ended near or below parallel spins and wasn't followed up. DFT often gives a metal weak moments that the real one lacks, so this one's may not be real."]}, "run_times": {"this_property": ["r²SCAN single point with band energies, 7 runs (16 atoms, 147 k-points, spin-polarised): from 49 s (bands at 20 k-points) to 2.3 min (bands at 320 k-points) on 16 vCPUs, summing to 10 min.", "BoltzTraP2, band interpolation and Boltzmann transport, 4 runs (16 atoms): from 3 s (22 bands, 20 irreducible k-points) to 5 s (23 bands, 278 irreducible k-points) on 4 vCPUs (AMD EPYC), summing to 17 s.", "Together these used 2.7 vCPU-hours."]}}